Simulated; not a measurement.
{"formula": "YScZr2N4", "space_group": "Imma", "property": "optical response and colour of a metal", "method": {"name": "r²SCAN", "program": "dft", "known_error": "In our tests on 21 metals, its reflectance near 633 nm missed the measured one by 4 percentage points in the median, but by 19 to 28 in copper, TiN and AuAl₂, and in an earlier test by 38 in VN."}, "notes": ["The spectrum is that of independent particles, without local fields or spin–orbit coupling. The free electrons' damping isn't calculated, but taken as 0.1 eV. The transitions between bands are smeared by 0.1 eV, and their lifetimes, which would smooth peaks and dips, are left out.", "A reflectance is a flat surface's at normal incidence, and the colour is that of its mirror reflection in daylight. They and ε are means over polarisations. The film is free-standing and has that mean ε, and the sunlight is AM1.5G. The sphere is far smaller than the wavelength, and a value for a range is a mean over photon energy. The dip is the lowest clear local minimum from 390 to 750 nm, and its place is only rough.", "The lowest plasmon is taken as the first energy at which ε₁ rises through zero with an ε₂ under 2, or under 5 if that zero is sharp. The strongest peak of energy loss can lie far higher."], "structure": {"cell": {"a": 6.547, "b": 6.569, "c": 9.272}, "sites": [["Y", "4c", 0.25, 0.25, 0.25], ["Sc", "4a", 0, 0, 0], ["Zr", "4b", 0, 0, 0.5], ["Zr", "4d", 0.25, 0.25, 0.75], ["N", "8h", 0, 0.0123, 0.7493], ["N", "8i", 0.251, 0.25, 0.9941]], "relaxed_in": "r²SCAN", "starting_structure": "a calculated one from the Alexandria database"}, "values": {"unscreened_plasma_energy_of_free_electrons_eV": 5.82, "least_unscreened_plasma_energy_over_polarisations_eV": 5.57, "polarisation_of_plasmon_and_onset": "none, as they are those of the mean ε", "lowest_plasmon_eV": 2.37, "interband_onset_eV": null, "width_of_clear_window_above_plasmon_eV": 0.43, "reflectance_percent": {"450 nm": 10, "550 nm": 54, "633 nm": 83, "650 nm": 85}, "permittivity_at_633_nm": {"ε1": -4.1, "ε2": 0.98}, "dip_in_reflectance": {"wavelength_nm": 500, "reflectance_percent": 1}, "interband_ε2": {"0.5 eV": 11, "0.75 eV": 4.5, "1 eV": 3.1, "1.25 eV": 1.8, "1.5 eV": 1.1, "2 eV": 0.5, "3 eV": 2.2, "5 eV": 5.1}, "plasmonic_quality_−ε1/ε2_at_633_nm": 4.2, "colour_CIELAB": {"L*": 76, "a*": 25, "b*": 69, "C*": 73}, "sunlight_absorbed_by_an_opaque_piece_percent": 31, "daylight_through_a_10_nm_film_percent": 91, "width_of_hyperbolic_range_eV": 0.0, "absorption_of_a_small_sphere_in_water_um2_per_um3": {"400 to 700 nm": 40, "700 to 1350 nm": 4.2}, "mean_interband_ε2_from_800_to_2500_nm": 3.4}, "ground_state": {"method": "r²SCAN", "program": "dft", "energy_above_hull_meV_per_atom": 28, "magnetic_order": "none"}, "notes_on_the_results": {"notes": ["The free electrons' plasma energy is 5.82 eV (5.6 along a, 6.0 along b and 5.8 along c). With the transitions between bands, the lowest plasmon lies at 2.37 eV, where the mean ε₁ rises through zero and ε₂, with the free electrons' part, is 0.59.", "The mean ε₂ of the transitions between bands is already over 1 at 0.3 eV, the lowest energy that is looked at, so no onset is given. But it falls under 1 higher up. Counting only energies below 5 eV, it stays there longest from 1.57 eV, and that stretch ends at 2.80 eV. It stays under 1 from the plasmon up to 2.80 eV, which is a clear window of 0.43 eV.", "At 633 nm, depending on the polarisation, it reflects 81% along a, 86% along b and 83% along c, a contrast of 5 points.", "Between 0.5 and 5 eV, a small sphere of it in water absorbs with its most prominent peak at 2.01 eV, where its cross-section for each volume is 239 μm² per μm³ and ε is −3.5 + 0.76i. The sphere's plasmon needs ε₁ near −3.5 and a small ε₂."]}, "run_times": {"this_property": ["r²SCAN single point with independent-particle optics (16 atoms, 300 k-points, 150-point k-mesh for the optics, 172 bands, k·p interpolation between the k-points): 2.8 min on 4 vCPUs (AMD EPYC)."]}}